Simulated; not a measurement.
{"formula": "C13H14BrNO3", "space_group": "C2", "property": "relaxed structure and formation energy", "method": {"name": "r²SCAN+rVV10", "program": "dft", "known_error": "On molecular and organic crystals with hydrogen in our tests, none with a Hubbard U, it put 14 formation energies 0.1 eV per atom below their measured enthalpies, and made volumes 5% too small, on average. Its competing phases and elements may have used any of our builds. Put on one zero, their energies agreed within 0.13 meV per atom in nine of ten, but about one magnetic run in fifty ended in another state."}, "notes": ["The hull is built from a list of measured and predicted phases of these elements, in the same method. Most of those were relaxed by a learned potential and then loosely by DFT, which in a few left the potential's cell as it was.", "The formation energy leaves out zero-point energy, which matters with so much hydrogen.", "The cohesive energy is relative to free atoms, and not to free molecules.", "An organic compound can lie far above the hull and still keep, since its bonds change only over high barriers.", "The groups are judged by their atoms' distances, and leave out bonds to metals.", "A label such as C1 counts that element's sites, in the structure's order.", "The formation energy is relative to graphite, H₂ molecules, O₂ molecules, N₂ molecules and solid Br₂.", "Our list of phases has no other structure of this formula, so none was compared.", "In a crystal of molecules, the gap in r²SCAN+rVV10 was typically 35 to 45% narrower than by G₀W₀ in our tests."], "values": {"formation_energy_eV_per_atom": -0.218, "energy_above_hull_meV_per_atom": 235, "cohesive_energy_eV_per_atom": 4.84, "band_gap_eV": 4.37, "gap_is_direct": false, "least_direct_gap_eV": 4.41, "density_g_per_cm3": 1.69, "volume_Å3_per_atom": 9.57, "magnetic_order": "none", "covalent_groups_of_non_metals_per_formula_unit": {"C13H14BrNO3": 1}, "dimensions_of_bonding": 0, "is_polar": true, "nearest_neighbours_Å": {"C–H": 1.08, "C–O": 1.22, "C–N": 1.36, "C–C": 1.39, "C–Br": 1.98}, "neighbours": {"C1, C2, C3, C4 and C5": "1 H at 1.08 to 1.09 Å and 2 C at 1.39 to 1.40 Å (C–C–C 120 to 121°)", "C6 and C12": "2 H at 1.09 to 1.10 Å (109 to 110° apart), 1 O at 1.44 Å and 1 C at 1.52 to 1.55 Å (O–C–C 106°)", "C7": "3 C (1 at 1.39, 1 at 1.40 and 1 at 1.51 Å)", "C8": "1 H at 1.09 Å, 1 N at 1.46 Å and 2 C at 1.51 and 1.55 Å", "C9": "1 H at 1.08 Å, 2 C at 1.51 and 1.53 Å (C–C–C 104°) and 1 Br at 1.98 Å", "C10": "2 O at 1.22 and 1.35 Å and 1 N at 1.36 Å", "C11": "2 H at 1.09 Å (107° apart) and 2 C at 1.51 and 1.52 Å (C–C–C 103°)", "C13": "1 H at 1.09 Å, 1 O at 1.42 Å, 1 N at 1.45 Å and 1 C at 1.53 Å", "H1, H2, H3, H4, H5, H6, H7, H8, H9, H10, H11, H12, H13 and H14": "1 C at 1.08 to 1.10 Å", "O1 and O2": "2 C at 1.35 to 1.44 Å (110 to 111° apart)", "O3": "1 C at 1.22 Å", "N": "3 C (1 at 1.36, 1 at 1.45 and 1 at 1.46 Å)", "Br": "1 C at 1.98 Å"}, "lowest_mixture_of_other_formulas": [{"formula": "C", "share_of_atoms": 0.375}, {"formula": "H2O", "space_group": "R-3", "share_of_atoms": 0.281, "formation_energy_eV_per_atom": -1.067, "structure_is_from": "the Materials Project"}, {"formula": "NH4Br", "space_group": "P-43m", "share_of_atoms": 0.188, "formation_energy_eV_per_atom": -0.6, "structure_is_from": "the Materials Project"}, {"formula": "CH4", "space_group": "I-43m", "share_of_atoms": 0.156, "formation_energy_eV_per_atom": -0.258, "structure_is_from": "the Materials Project"}], "energy_above_that_mixture_meV_per_atom": 235}, "structure": {"cell": {"a": 20.498, "b": 5.743, "c": 11.565, "beta": 115.88}, "sites": [["C", "4c", 0.0344, 0, 0.3093], ["C", "4c", 0.0374, 0.1687, 0.2254], ["C", "4c", 0.0705, 0.7897, 0.322], ["C", "4c", 0.0777, 0.1281, 0.1568], ["C", "4c", 0.1103, 0.7485, 0.2527], ["C", "4c", 0.1095, 0.7742, 0.9579], ["C", "4c", 0.1149, 0.9185, 0.1706], ["C", "4c", 0.1566, 0.881, 0.092], ["C", "4c", 0.1855, 0.4782, 0.7247], ["C", "4c", 0.205, 0.5294, 0.062], ["C", "4c", 0.2137, 0.5952, 0.6384], ["C", "4c", 0.2158, 0.3953, 0.5535], ["C", "4c", 0.2168, 0.2328, 0.7416], ["H", "4c", 0.0036, 0.0317, 0.3637], ["H", "4c", 0.0085, 0.3316, 0.2138], ["H", "4c", 0.0531, 0.7518, 0.9395], ["H", "4c", 0.0677, 0.6575, 0.3866], ["H", "4c", 0.0806, 0.2603, 0.0919], ["H", "4c", 0.1127, 0.8756, 0.8809], ["H", "4c", 0.1397, 0.5864, 0.265], ["H", "4c", 0.1652, 0.3801, 0.4655], ["H", "4c", 0.1785, 0.0474, 0.079], ["H", "4c", 0.1809, 0.7426, 0.5853], ["H", "4c", 0.1816, 0.1009, 0.7524], ["H", "4c", 0.1963, 0.5674, 0.8136], ["H", "4c", 0.2316, 0.1604, 0.3022], ["H", "4c", 0.239, 0.9088, 0.4718], ["O", "4c", 0.14, 0.5477, 0.9588], ["O", "4c", 0.2245, 0.1861, 0.6279], ["O", "4c", 0.2456, 0.3672, 0.0744], ["N", "4c", 0.2149, 0.7093, 0.1442], ["Br", "4c", 0.0786, 0.4578, 0.6339]], "relaxed_in": "r²SCAN+rVV10", "before_relaxation": {"source": "a measured one from the Crystallography Open Database", "space_group": "C2", "cell": {"a": 20.682, "b": 5.917, "c": 11.67, "beta": 115.33}, "sites": [["C", "4c", 0.0338, 0, 0.304], ["C", "4c", 0.039, 0.1637, 0.2242], ["C", "4c", 0.0681, 0.796, 0.3166], ["C", "4c", 0.0803, 0.1247, 0.1591], ["C", "4c", 0.1091, 0.756, 0.2507], ["C", "4c", 0.1126, 0.7767, 0.9632], ["C", "4c", 0.1156, 0.9191, 0.1714], ["C", "4c", 0.158, 0.8822, 0.0943], ["C", "4c", 0.1853, 0.4785, 0.7242], ["C", "4c", 0.2058, 0.5381, 0.0681], ["C", "4c", 0.213, 0.5929, 0.6377], ["C", "4c", 0.2154, 0.4011, 0.5539], ["C", "4c", 0.2169, 0.2411, 0.7404], ["H", "4c", 0.0064, 0.0282, 0.3504], ["H", "4c", 0.0142, 0.3029, 0.2139], ["H", "4c", 0.0619, 0.765, 0.9483], ["H", "4c", 0.0637, 0.6824, 0.3704], ["H", "4c", 0.0847, 0.239, 0.1056], ["H", "4c", 0.1155, 0.8698, 0.895], ["H", "4c", 0.1329, 0.6153, 0.2602], ["H", "4c", 0.17, 0.3929, 0.4759], ["H", "4c", 0.1779, 0.03, 0.0827], ["H", "4c", 0.1802, 0.714, 0.5871], ["H", "4c", 0.1815, 0.1312, 0.7453], ["H", "4c", 0.2012, 0.5588, 0.8072], ["H", "4c", 0.2388, 0.1578, 0.3133], ["H", "4c", 0.2447, 0.9226, 0.4706], ["O", "4c", 0.1427, 0.5535, 0.9662], ["O", "4c", 0.2259, 0.1968, 0.6286], ["O", "4c", 0.2457, 0.3784, 0.0839], ["N", "4c", 0.2161, 0.7164, 0.1467], ["Br", "4c", 0.0805, 0.4554, 0.6362]]}}, "measured": ["Measured at 173 K: a = 20.682 Å, b = 5.917 Å, c = 11.670 Å and β = 115.33° (Ko et al., Organic letters, 2007; COD 1505545). The relaxed volume is 5.1% smaller. In the measured cell, the relaxed fractional coordinates put every atom but H within 0.12 Å of its measured place, and every H within 0.23 Å. A measured place of H is often rough, above all where it was found with X-rays, which hardly see H and put it too near the atom that it is bonded to."], "notes_on_the_results": {"notes": ["DFT reaches this structure both by itself and after a learned potential has taken the relaxation's first steps. No distortion of lower symmetry was looked for, except any that an order of spins or orbitals brings, so the crystal may be unstable against one.", "Its volume ends 5% smaller than in the measured structure from which it began. The calculation leaves out thermal and zero-point expansion.", "The strongest bonds, judged by their lengths, form separate C₁₃H₁₄O₃NBr groups, and the shortest contact between those is H–O at 2.17 Å. Between atoms other than H it is C–O at 2.94 Å.", "No moments survive from a start with parallel spins.", "The band gap is indirect, from the zone-boundary point k = (0, 0, 0.5) to the zone-boundary point k = (1, 0, 0). The least direct gap lies at a point near k = (0.87, 0, 0.15). Here k is in the reciprocal axes of the conventional cell."]}, "run_times": {"relaxation_and_ground_state": ["The learned potential PET-MAD, first guess at the structure, which DFT may not use (64 atoms): 52 s on 4 vCPUs (AMD EPYC).", "r²SCAN+rVV10 single point, 2 runs (64 atoms, 16 k-points, spin-polarised): 25 to 33 s each on 16 vCPUs (Intel Xeon).", "r²SCAN+rVV10 relaxation, 3 runs (64 atoms): from 60 s (16 k-points, 10 steps) to 76 s (16 k-points, 13 steps) on 16 vCPUs (Intel Xeon), summing to 3.5 min.", "r²SCAN+rVV10 single point with band energies, 3 runs (64 atoms, 20 k-points): from 16 s (bands at 34 k-points) to 54 s (bands at 10 k-points) on 16 vCPUs, summing to 1.7 min.", "Together these used 1.7 vCPU-hours."]}}